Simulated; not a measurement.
{"material": "amorphous Si₀.₈Sc₀.₂O₁.₆₃N₀.₁₈ on monolayer WSe₂", "family": "amorphous insulators on monolayer channels", "design": {"channel": "WSe2", "host": "Si", "guest": "Sc", "share": 0.2, "nitrogen": 0.1}, "what": "one periodic stack of amorphous Si₀.₈Sc₀.₂O₁.₆₃N₀.₁₈ and monolayer WSe₂, with two interfaces", "formula": "Sc10W12H8N10O84Se24Si40", "method": "A stack is periodic, with one perfect trigonal prismatic sheet of 12 formula units between the two faces of a film of the insulator. The film was melted and quenched alone by the learned potential PET-MAD, with every mass set to 25 u, and four hydrogens on each face, which extra anions balance (two H₂O in an oxide). Restraints kept it within 21 Å, the anions apart, and each hydrogen on an anion near its face. That potential, with D3's dispersion, laid the sheet on the film and set the stack's height. Then r²SCAN+rVV10 relaxed its atoms for up to about eight steps at Γ, and r²SCAN at one other k-point lined up the sheet and the film's middle by the potentials at their atoms. The insulator's edges are medians over 6 cells of the glass alone, which PET-MAD quenched and r²SCAN relaxed. They are from PBE0 with 1/ε∞ of exact exchange, in one snapshot of PET-MAD's zero-point and 300 K vibrations. The sheet is cut from the 2H crystal, as r²SCAN+rVV10 relaxes that. Its edges are the free sheet's in HSE06, each moved as spin–orbit coupling moves r²SCAN's. The code is our DFT code, but for the crystal, the spin–orbit shifts and the glass's ε∞, which are VASP's.", "check_against_measurements": {"summary": "This method failed its check, against 20 barriers for holes by photoemission on MoS₂ and WS₂ of one or more layers. A change of insulator was 1.31 eV off (root mean square), where 0.5 was allowed and predicting no change gives 1.28. The values were 1.0 eV off, and the worst, one each of TiO₂ and ZnO, 2.5 eV. Three changes of channel on silica were 0.95 eV off, against 0.57. Six conduction edges by internal photoemission were from 0.4 eV too low to 1.4 eV too high. These figures are from before hydrogen was tethered to the anions in the melt. The channel's gap, which the barrier for electrons subtracts, is unchecked, as are the density, the permittivity and the bonds.", "properties": {}}, "caveats": ["The barriers rest on the dipoles of the film's faces, which the potential and the assumed amount of hydrogen set, and the standard errors leave that out. The potential feels no long-range field, and nothing keeps a film unpolarised. So a stack's barriers are for the film's middle, between faces whose own can differ by 2 eV. An insulator that is grown on a sheet may meet it quite differently, and its screening of the sheet's gap isn't included.", "A stack has a gap if r²SCAN gives it over 0.3 eV at its one k-point. The others are averaged in, and the mean is unsound if they are the majority.", "By our own rule, a cell is partly crystallised if its cations' strongest Bragg peak is over half a perfect crystal's. Glassy ones have 0.15 to 0.4 of it, and some lie between.", "The hybrid's gaps of these glasses can miss those of real films by about 2 eV either way. Silica's is 9.9 eV against a measured 8.9 (Afanas'ev and Stesmans, 2000).", "The quick quench leaves defects in some films, such as molecules of water, or silicon with under four anions."], "against_photoemission": "This very pair wasn't compared. In the check's SiO₂ on multilayer WSe₂, the insulator's conduction edge over the channel's valence edge is 0.41 eV below one group's measured value. Nitrogen moves the valence edge, and this design may miss by another amount.", "this_stack": {"electron_barrier_ev": 1.693, "hole_barrier_ev": 3.959, "r2scan_gap_at_one_k_point_ev": 2.08}, "mean_of_all_stacks": {"electron_barrier_ev": 1.997, "hole_barrier_ev": 3.656, "percent_with_a_gap": 100.0}, "partly_crystallised": false, "strongest_bragg_peak_of_the_cations": 0.19, "closest_pair_across_without_hydrogen": {"atoms": "Se–O", "angstrom": 3.01}, "hydrogens_on_no_anion": 0, "quench_ps": 13.8, "structure_from_learned_potential": {"lattice_angstrom": [[11.424, 0.0, 0.0], [-5.712, 9.894, 0.0], [0.0, 0.0, 27.937]], "sites_fractional": [["W", 0.1732, 0.6813, 0.0542], ["Se", 0.8408, 0.3487, 0.9942], ["Se", 0.8408, 0.3492, 0.1138], ["W", 0.3391, 0.0134, 0.0546], ["Se", 0.0069, 0.6817, 0.9944], ["Se", 0.0066, 0.6818, 0.1136], ["W", 0.173, 0.1816, 0.0543], ["Se", 0.8402, 0.848, 0.994], ["Se", 0.8401, 0.8488, 0.1134], ["W", 0.3398, 0.5156, 0.0546], ["Se", 0.0076, 0.1822, 0.9944], ["Se", 0.0059, 0.1813, 0.1135], ["W", 0.5064, 0.8478, 0.0537], ["Se", 0.1738, 0.515, 0.9946], ["Se", 0.1726, 0.5148, 0.1139], ["W", 0.5074, 0.3492, 0.0548], ["Se", 0.1741, 0.0154, 0.9948], ["Se", 0.1727, 0.0146, 0.1137], ["W", 0.6738, 0.682, 0.0539], ["Se", 0.3403, 0.3493, 0.9957], ["Se", 0.3398, 0.3484, 0.114], ["W", 0.8405, 0.0149, 0.0535], ["Se", 0.5064, 0.6808, 0.9944], ["Se", 0.5073, 0.6823, 0.1135], ["W", 0.676, 0.183, 0.0542], ["Se", 0.3395, 0.848, 0.9945], ["Se", 0.3404, 0.8477, 0.1138], ["W", 0.8403, 0.5149, 0.054], ["Se", 0.5083, 0.1807, 0.9966], ["Se", 0.5073, 0.1814, 0.1138], ["W", 0.0064, 0.8482, 0.054], ["Se", 0.6729, 0.5141, 0.9946], ["Se", 0.6741, 0.5157, 0.1138], ["W", 0.0065, 0.3486, 0.0541], ["Se", 0.6736, 0.0152, 0.9941], ["Se", 0.6739, 0.0158, 0.1122], ["O", 0.3871, 0.0977, 0.2788], ["O", 0.886, 0.3638, 0.2347], ["Si", 0.8319, 0.1816, 0.5505], ["O", 0.5529, 0.677, 0.8473], ["Si", 0.3095, 0.5113, 0.394], ["O", 0.2452, 0.0538, 0.751], ["O", 0.3993, 0.1925, 0.5929], ["O", 0.9465, 0.8989, 0.3545], ["O", 0.196, 0.2495, 0.4869], ["O", 0.6544, 0.0606, 0.2821], ["O", 0.667, 0.112, 0.6884], ["Sc", 0.6447, 0.9353, 0.7392], ["O", 0.7453, 0.1712, 0.8682], ["O", 0.0263, 0.5843, 0.3827], ["O", 0.5286, 0.3862, 0.4325], ["Si", 0.4645, 0.481, 0.7472], ["Si", 0.5254, 0.6955, 0.6628], ["N", 0.313, 0.3693, 0.3816], ["Si", 0.3416, 0.7939, 0.6786], ["O", 0.2287, 0.927, 0.3424], ["Si", 0.7068, 0.8013, 0.846], ["O", 0.0284, 0.8636, 0.6857], ["O", 0.3518, 0.7701, 0.4887], ["O", 0.8121, 0.8533, 0.4347], ["Si", 0.3264, 0.1725, 0.7121], ["N", 0.0862, 0.2696, 0.7818], ["O", 0.2529, 0.8573, 0.7948], ["Si", 0.8191, 0.2354, 0.6653], ["N", 0.6505, 0.8827, 0.217], ["Si", 0.014, 0.4363, 0.373], ["Si", 0.8512, 0.3435, 0.464], ["O", 0.4906, 0.5804, 0.7041], ["O", 0.9378, 0.1119, 0.4517], ["O", 0.9128, 0.6234, 0.6444], ["O", 0.4724, 0.0524, 0.3764], ["Sc", 0.2253, 0.3421, 0.3055], ["Si", 0.19, 0.9549, 0.7974], ["Si", 0.0171, 0.4431, 0.2685], ["N", 0.3476, 0.3163, 0.739], ["Si", 0.2424, 0.3146, 0.7861], ["O", 0.8101, 0.3702, 0.66], ["O", 0.7276, 0.9257, 0.8777], ["O", 0.0276, 0.879, 0.7966], ["O", 0.0698, 0.1656, 0.3416], ["O", 0.7122, 0.2101, 0.449], ["Si", 0.3306, 0.8993, 0.4833], ["O", 0.6054, 0.2898, 0.5293], ["O", 0.3885, 0.7006, 0.648], ["Si", 0.6292, 0.0685, 0.4772], ["Sc", 0.1418, 0.1942, 0.4179], ["O", 0.5904, 0.4992, 0.7783], ["O", 0.3024, 0.5113, 0.8791], ["Si", 0.3868, 0.8442, 0.7873], ["Si", 0.5609, 0.2713, 0.5844], ["O", 0.2371, 0.0385, 0.8469], ["O", 0.6833, 0.0783, 0.5316], ["O", 0.8156, 0.7502, 0.8582], ["Si", 0.9261, 0.0248, 0.3363], ["O", 0.3464, 0.2996, 0.2692], ["Sc", 0.1643, 0.7291, 0.3286], ["O", 0.1233, 0.3927, 0.2625], ["Si", 0.0569, 0.7591, 0.6546], ["Si", 0.047, 0.0138, 0.6799], ["O", 0.8122, 0.0275, 0.3711], ["Si", 0.9507, 0.8677, 0.4121], ["O", 0.393, 0.232, 0.9091], ["N", 0.3531, 0.7787, 0.314], ["N", 0.8665, 0.2034, 0.6104], ["O", 0.2537, 0.9137, 0.5279], ["O", 0.1117, 0.8285, 0.6032], ["Si", 0.4623, 0.2688, 0.285], ["O", 0.0023, 0.8704, 0.5226], ["O", 0.0784, 0.9997, 0.4348], ["O", 0.8487, 0.6368, 0.7769], ["O", 0.4962, 0.202, 0.8279], ["O", 0.9608, 0.3535, 0.4217], ["O", 0.071, 0.6004, 0.2766], ["Si", 0.8708, 0.7723, 0.8022], ["O", 0.2587, 0.899, 0.4327], ["Sc", 0.2797, 0.3969, 0.5369], ["O", 0.1762, 0.736, 0.6768], ["O", 0.8575, 0.0009, 0.2837], ["O", 0.5689, 0.6373, 0.6163], ["Sc", 0.7414, 0.2683, 0.2781], ["O", 0.9589, 0.0181, 0.634], ["Si", 0.4277, 0.3153, 0.3897], ["Si", 0.8016, 0.9911, 0.428], ["Si", 0.2632, 0.2015, 0.6083], ["O", 0.5993, 0.1732, 0.6136], ["O", 0.304, 0.2862, 0.8347], ["Si", 0.5317, 0.494, 0.5933], ["O", 0.6458, 0.8366, 0.6816], ["Si", 0.1307, 0.9132, 0.5562], ["O", 0.3963, 0.5668, 0.2874], ["Sc", 0.6561, 0.1835, 0.81], ["N", 0.4175, 0.8168, 0.7315], ["O", 0.9388, 0.247, 0.6987], ["O", 0.3546, 0.718, 0.8236], ["Sc", 0.4598, 0.9802, 0.3136], ["Si", 0.9569, 0.1715, 0.7475], ["O", 0.5378, 0.9735, 0.7992], ["O", 0.9214, 0.1003, 0.5477], ["Si", 0.6966, 0.9418, 0.2731], ["O", 0.3156, 0.1515, 0.3999], ["Sc", 0.0375, 0.0527, 0.505], ["O", 0.7066, 0.4996, 0.7026], ["O", 0.1023, 0.6265, 0.4712], ["O", 0.6046, 0.3119, 0.2598], ["O", 0.2204, 0.5282, 0.5342], ["O", 0.6075, 0.8176, 0.3099], ["O", 0.2735, 0.5336, 0.4472], ["Sc", 0.6362, 0.4401, 0.4895], ["Si", 0.7232, 0.4905, 0.7604], ["O", 0.3616, 0.5006, 0.7881], ["O", 0.9828, 0.05, 0.7247], ["O", 0.7598, 0.8275, 0.7882], ["O", 0.1682, 0.0719, 0.567], ["N", 0.2151, 0.1309, 0.6647], ["O", 0.4659, 0.1748, 0.695], ["Si", 0.3937, 0.6061, 0.8358], ["O", 0.5048, 0.3169, 0.3405], ["O", 0.927, 0.37, 0.3238], ["O", 0.9613, 0.7366, 0.4229], ["Si", 0.7692, 0.4857, 0.6531], ["O", 0.658, 0.9613, 0.4488], ["Si", 0.366, 0.191, 0.8525], ["Si", 0.9768, 0.6105, 0.4387], ["O", 0.1699, 0.4746, 0.3607], ["Si", 0.3183, 0.0093, 0.3898], ["N", 0.8343, 0.4821, 0.4605], ["Si", 0.4487, 0.7078, 0.32], ["O", 0.4375, 0.6463, 0.3737], ["O", 0.1399, 0.2535, 0.5958], ["N", 0.6398, 0.4353, 0.6097], ["O", 0.516, 0.4916, 0.5341], ["O", 0.3682, 0.3827, 0.6044], ["O", 0.4764, 0.0311, 0.4799], ["Si", 0.2332, 0.6135, 0.4875], ["O", 0.8988, 0.314, 0.5159], ["Si", 0.526, 0.0957, 0.6631], ["O", 0.4106, 0.9441, 0.6521], ["O", 0.8033, 0.1004, 0.7693], ["O", 0.7367, 0.3654, 0.7768], ["Si", 0.9792, 0.1459, 0.6042], ["H", 0.6551, 0.9459, 0.1907], ["H", 0.6804, 0.8199, 0.2033], ["H", 0.2953, 0.0492, 0.2918], ["H", 0.3775, 0.5748, 0.2543], ["H", 0.4752, 0.2381, 0.9205], ["H", 0.7288, 0.0113, 0.8699], ["H", 0.2972, 0.4242, 0.8811], ["H", 0.8415, 0.2286, 0.8713]]}, "structure_after_r2scan": {"lattice_angstrom": [[11.424, 0.0, 0.0], [-5.712, 9.894, 0.0], [0.0, 0.0, 27.937]], "sites_fractional": [["W", 0.2011, 0.7138, 0.0545], ["Se", 0.8681, 0.3807, 0.9944], ["Se", 0.8686, 0.3818, 0.1142], ["W", 0.367, 0.0463, 0.0548], ["Se", 0.0345, 0.7141, 0.9945], ["Se", 0.0341, 0.7137, 0.1141], ["W", 0.2014, 0.2139, 0.0545], ["Se", 0.8681, 0.8804, 0.9941], ["Se", 0.8673, 0.8801, 0.114], ["W", 0.3666, 0.5465, 0.0544], ["Se", 0.0349, 0.2141, 0.9945], ["Se", 0.0343, 0.2137, 0.1141], ["W", 0.5341, 0.8807, 0.0541], ["Se", 0.2006, 0.5473, 0.9945], ["Se", 0.2006, 0.5471, 0.1144], ["W", 0.534, 0.3812, 0.0548], ["Se", 0.201, 0.0469, 0.9947], ["Se", 0.2006, 0.047, 0.1144], ["W", 0.7013, 0.7138, 0.0539], ["Se", 0.3675, 0.3811, 0.9948], ["Se", 0.3672, 0.3805, 0.1145], ["W", 0.8682, 0.0468, 0.0541], ["Se", 0.5336, 0.7135, 0.9943], ["Se", 0.5338, 0.7128, 0.1133], ["W", 0.703, 0.2149, 0.0547], ["Se", 0.3674, 0.8807, 0.9945], ["Se", 0.3678, 0.8801, 0.1144], ["W", 0.8675, 0.5471, 0.0542], ["Se", 0.5363, 0.2136, 0.9964], ["Se", 0.5347, 0.2141, 0.1145], ["W", 0.0342, 0.8806, 0.0544], ["Se", 0.7003, 0.5464, 0.9943], ["Se", 0.7013, 0.5478, 0.1142], ["W", 0.0344, 0.3808, 0.0544], ["Se", 0.7015, 0.0476, 0.9944], ["Se", 0.702, 0.0479, 0.1134], ["O", 0.3872, 0.087, 0.2829], ["O", 0.8861, 0.3702, 0.2327], ["Si", 0.8257, 0.1736, 0.5501], ["O", 0.5485, 0.6673, 0.8455], ["Si", 0.3022, 0.5034, 0.3928], ["O", 0.239, 0.0465, 0.7514], ["O", 0.3912, 0.1891, 0.5868], ["O", 0.9365, 0.8884, 0.3548], ["O", 0.1895, 0.2404, 0.4878], ["O", 0.6622, 0.0695, 0.2789], ["O", 0.6607, 0.1034, 0.6875], ["Sc", 0.6401, 0.9247, 0.7401], ["O", 0.7333, 0.1611, 0.8682], ["O", 0.0247, 0.5778, 0.3832], ["O", 0.5257, 0.3854, 0.4334], ["Si", 0.4592, 0.4731, 0.7473], ["Si", 0.5203, 0.689, 0.6632], ["N", 0.309, 0.3625, 0.3818], ["Si", 0.3353, 0.7835, 0.6787], ["O", 0.2108, 0.9292, 0.3443], ["Si", 0.7005, 0.7951, 0.8452], ["O", 0.0219, 0.854, 0.6844], ["O", 0.3454, 0.7619, 0.4892], ["O", 0.808, 0.8459, 0.4356], ["Si", 0.3209, 0.1644, 0.7125], ["N", 0.0809, 0.2658, 0.7809], ["O", 0.249, 0.8503, 0.7943], ["Si", 0.8123, 0.2258, 0.6652], ["N", 0.6388, 0.8732, 0.2178], ["Si", 0.0086, 0.4287, 0.3716], ["Si", 0.8443, 0.3341, 0.463], ["O", 0.4882, 0.576, 0.7049], ["O", 0.9319, 0.1039, 0.452], ["O", 0.9054, 0.6131, 0.644], ["O", 0.4635, 0.0428, 0.3758], ["Sc", 0.2125, 0.3296, 0.3055], ["Si", 0.1853, 0.9471, 0.7979], ["Si", 0.0148, 0.4432, 0.2677], ["N", 0.3417, 0.3094, 0.7378], ["Si", 0.2366, 0.3072, 0.7854], ["O", 0.8021, 0.36, 0.6599], ["O", 0.7153, 0.9178, 0.8757], ["O", 0.0226, 0.8709, 0.7959], ["O", 0.0605, 0.1563, 0.3426], ["O", 0.7049, 0.201, 0.4482], ["Si", 0.3235, 0.8906, 0.4827], ["O", 0.6057, 0.2852, 0.5286], ["O", 0.3828, 0.6917, 0.6474], ["Si", 0.6223, 0.0606, 0.4771], ["Sc", 0.1373, 0.1888, 0.4191], ["O", 0.5837, 0.4892, 0.7787], ["O", 0.2993, 0.5033, 0.8795], ["Si", 0.3816, 0.8349, 0.7871], ["Si", 0.5543, 0.2634, 0.5833], ["O", 0.2316, 0.0281, 0.8479], ["O", 0.6767, 0.0711, 0.5314], ["O", 0.811, 0.7467, 0.8577], ["Si", 0.9175, 0.0151, 0.337], ["O", 0.3355, 0.2852, 0.2722], ["Sc", 0.1482, 0.7325, 0.3296], ["O", 0.1184, 0.3894, 0.2622], ["Si", 0.0503, 0.7484, 0.6541], ["Si", 0.0421, 0.0052, 0.6799], ["O", 0.8039, 0.0181, 0.3717], ["Si", 0.9461, 0.8603, 0.4122], ["O", 0.395, 0.2292, 0.9076], ["N", 0.3354, 0.7737, 0.3175], ["N", 0.8598, 0.1952, 0.6099], ["O", 0.2447, 0.9078, 0.5261], ["O", 0.1033, 0.8125, 0.6017], ["Si", 0.4544, 0.2573, 0.2864], ["O", 0.9923, 0.8586, 0.5222], ["O", 0.0737, 0.9931, 0.4346], ["O", 0.8419, 0.6293, 0.7769], ["O", 0.4869, 0.1909, 0.8248], ["O", 0.9525, 0.3444, 0.42], ["O", 0.0664, 0.5988, 0.2784], ["Si", 0.8653, 0.7659, 0.8017], ["O", 0.2529, 0.8884, 0.4316], ["Sc", 0.2752, 0.3858, 0.5388], ["O", 0.1697, 0.726, 0.6764], ["O", 0.8484, 0.9882, 0.2844], ["O", 0.564, 0.6296, 0.6168], ["Sc", 0.7384, 0.2731, 0.2741], ["O", 0.9532, 0.0112, 0.6343], ["Si", 0.4247, 0.3098, 0.3907], ["Si", 0.795, 0.9824, 0.4287], ["Si", 0.2565, 0.1916, 0.6084], ["O", 0.587, 0.162, 0.6127], ["O", 0.2951, 0.2736, 0.8334], ["Si", 0.5237, 0.4844, 0.5953], ["O", 0.6412, 0.8315, 0.6807], ["Si", 0.121, 0.901, 0.5561], ["O", 0.3912, 0.5703, 0.2853], ["Sc", 0.6487, 0.175, 0.8094], ["N", 0.4109, 0.8047, 0.7314], ["O", 0.9331, 0.2361, 0.6975], ["O", 0.3494, 0.7092, 0.8237], ["Sc", 0.4709, 0.9721, 0.3148], ["Si", 0.9522, 0.1636, 0.7472], ["O", 0.5329, 0.9645, 0.7982], ["O", 0.9148, 0.0915, 0.5476], ["Si", 0.6919, 0.9425, 0.2719], ["O", 0.3143, 0.1474, 0.4033], ["Sc", 0.0299, 0.0425, 0.5053], ["O", 0.6994, 0.4918, 0.7026], ["O", 0.0955, 0.62, 0.4728], ["O", 0.595, 0.3087, 0.259], ["O", 0.2175, 0.5182, 0.5332], ["O", 0.587, 0.8327, 0.3117], ["O", 0.2603, 0.5282, 0.4445], ["Sc", 0.6328, 0.4367, 0.4906], ["Si", 0.717, 0.4825, 0.7605], ["O", 0.3555, 0.4912, 0.788], ["O", 0.9801, 0.0423, 0.7251], ["O", 0.7537, 0.8202, 0.787], ["O", 0.1564, 0.0579, 0.568], ["N", 0.2105, 0.1201, 0.6644], ["O", 0.4602, 0.1668, 0.6944], ["Si", 0.3885, 0.5972, 0.8359], ["O", 0.5002, 0.308, 0.3418], ["O", 0.9217, 0.3664, 0.3223], ["O", 0.9579, 0.7293, 0.4219], ["Si", 0.762, 0.476, 0.6535], ["O", 0.6514, 0.9522, 0.4496], ["Si", 0.3602, 0.182, 0.8519], ["Si", 0.9719, 0.6025, 0.439], ["O", 0.1618, 0.4593, 0.3591], ["Si", 0.3108, 0.0037, 0.39], ["N", 0.8287, 0.4735, 0.4599], ["Si", 0.4326, 0.7037, 0.3199], ["O", 0.4294, 0.639, 0.3722], ["O", 0.1341, 0.2441, 0.5949], ["N", 0.6325, 0.4252, 0.6101], ["O", 0.5042, 0.4778, 0.536], ["O", 0.3615, 0.3747, 0.6083], ["O", 0.4693, 0.0228, 0.4795], ["Si", 0.2266, 0.6054, 0.4874], ["O", 0.8933, 0.3046, 0.5146], ["Si", 0.5191, 0.086, 0.663], ["O", 0.4036, 0.9342, 0.6523], ["O", 0.798, 0.0921, 0.7682], ["O", 0.7314, 0.3571, 0.7759], ["Si", 0.9726, 0.1377, 0.6042], ["H", 0.6517, 0.9316, 0.1888], ["H", 0.6481, 0.7933, 0.2078], ["H", 0.2971, 0.036, 0.2984], ["H", 0.3654, 0.5753, 0.2527], ["H", 0.4795, 0.2381, 0.9177], ["H", 0.7207, 0.0066, 0.8695], ["H", 0.295, 0.4169, 0.8826], ["H", 0.8256, 0.2237, 0.8767]]}, "definitions": "The barrier for holes is the channel's valence edge less the insulator's, and that for electrons is the insulator's conduction edge less the channel's. By our own rule, the glass's valence edge passes over one filled level for every 20 anions, which in oxides usually puts it 0.2 to 0.7 eV under the highest, and with nitrogen can put it further. Its conduction edge passes over up to as many empty levels that are spread over fewer than ten atoms.", "run_times": ["r²SCAN and HSE06 on the channel in our DFT code, 2 runs (3 to 12 atoms): 24 to 45 s each on 16 vCPUs (AMD EPYC, Intel Xeon).", "melt, quench and vibrations of the glass with PET-MAD, 6 runs (115 atoms): 2,435 to 3,350 s each on 4 vCPUs (AMD EPYC).", "r²SCAN relaxation of the glass in our DFT code, 6 runs (115 atoms): 192 to 335 s each on 16 vCPUs (AMD EPYC, Intel Xeon).", "levels of the glass in our DFT code, once with HSE06 and twice with dielectric-dependent PBE0, 6 runs (115 atoms): 290 to 438 s each on 16 vCPUs (AMD EPYC, Intel Xeon).", "melt and quench of the film with PET-MAD, 16 runs (152 atoms): 2,594 to 3,321 s each on 4 vCPUs (AMD EPYC).", "relaxation of the sheet on the film with PET-MAD and D3, 16 runs (188 atoms): 354 to 867 s each on 4 vCPUs (AMD EPYC, Intel Xeon).", "r²SCAN+rVV10 relaxation of the stack in our DFT code, 16 runs (188 atoms): 85 to 270 s each on 16 vCPUs (AMD EPYC, Intel Xeon)."]}